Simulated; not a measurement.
{"formula": "SrLaScO4", "space_group": "Cmc2_1", "property": "relaxed structure and formation energy", "method": {"name": "r²SCAN", "program": "dft", "known_error": "On oxides and halides in our tests, it missed measured formation enthalpies by 0.07 eV per atom and volumes by 1% on average. Its competing phases and elements may have used any of our builds. Put on one zero, their energies agreed within 0.13 meV per atom in nine of ten, but about one magnetic run in fifty ended in another state."}, "notes": ["A learned potential took the relaxation's first steps, and DFT finished it. No distortion of lower symmetry was looked for, except any that an order of spins or orbitals brings, so the crystal may be unstable against one.", "The hull is built from a list of measured and predicted phases of these elements, in the same method. Most of those were relaxed by a learned potential and then loosely by DFT, which in a few left the potential's cell as it was.", "In our tests the cohesive energies of 22 transition metals missed by 0.4 eV per atom on average, and a compound carries its elements' errors in proportion.", "A label such as O1 counts that element's sites, in the structure's order.", "The relaxed crystal is itself among the listed phases, one from the Materials Project.", "The gap in r²SCAN is typically 20 to 30% too narrow, by our tests."], "values": {"formation_energy_eV_per_atom": -3.555, "energy_above_hull_meV_per_atom": 33, "cohesive_energy_eV_per_atom": 6.57, "band_gap_eV": 4.23, "gap_is_direct": true, "least_direct_gap_eV": 4.23, "density_g_per_cm3": 5.4, "volume_Å3_per_atom": 14.75, "magnetic_order": "none", "dimensions_of_bonding": 3, "is_polar": true, "nearest_neighbours_Å": {"Sc–O": 2.05, "La–O": 2.32, "Sr–O": 2.38}, "neighbours": {"Sr": "8 O at 2.38 to 2.90 Å [1 more O at 3.36 Å]", "La": "8 O at 2.32 to 2.87 Å [1 more O at 3.50 Å]", "Sc": "6 O (4 at 2.05, 1 at 2.06 and 1 at 2.30 Å) [ScO₆ octahedron, uneven bonds, angles 86 to 92°]", "O1": "1 Sc at 2.06 Å, 2 Sr at 2.38 and 2.51 Å and 2 La at 2.87 Å", "O2": "1 Sc at 2.30 Å, 2 La at 2.32 and 2.41 Å and 2 Sr at 2.90 Å", "O3": "2 Sc at 2.05 Å (166° apart), 2 La at 2.56 and 2.85 Å and 2 Sr at 2.63 and 2.83 Å"}, "shortest_distances_of_other_pairs_Å": {"La–Sc": 3.32, "Sr–Sc": 3.33, "Sr–La": 3.56, "Sr–Sr": 3.92, "La–La": 3.97}, "lowest_mixture_of_other_formulas": [{"formula": "LaScO3", "space_group": "Pnma", "share_of_atoms": 0.714, "formation_energy_eV_per_atom": -3.833, "structure_is_from": "the Materials Project"}, {"formula": "SrO", "space_group": "Fm-3m", "share_of_atoms": 0.286, "formation_energy_eV_per_atom": -2.976, "structure_is_from": "the Materials Project"}], "energy_above_that_mixture_meV_per_atom": 33}, "structure": {"cell": {"a": 5.686, "b": 12.434, "c": 5.841}, "sites": [["Sr", "4a", 0, 0.1052, 0], ["La", "4a", 0, 0.3916, 0.0285], ["Sc", "4a", 0, 0.2463, 0.5162], ["O", "4a", 0, 0.0832, 0.5735], ["O", "4a", 0, 0.4274, 0.4333], ["O", "8b", 0.2462, 0.2704, 0.7685]], "relaxed_in": "r²SCAN", "before_relaxation": {"source": "a calculated one from the Materials Project", "space_group": "Cmc2_1", "cell": {"a": 5.749, "b": 12.479, "c": 5.891}, "sites": [["Sr", "4a", 0, 0.105, 0], ["La", "4a", 0, 0.3915, 0.0313], ["Sc", "4a", 0, 0.2455, 0.5173], ["O", "4a", 0, 0.0829, 0.5748], ["O", "4a", 0, 0.4295, 0.4295], ["O", "8b", 0.2458, 0.2706, 0.7698]]}}, "notes_on_the_results": {"notes": ["Through its 8 O, Sr shares faces with 3 La and 3 Sc, edges with 2 La and 1 Sc, and corners with 8 Sr, 2 La and 1 Sc. Through its 8 O, La shares faces with 3 Sr and 3 Sc, edges with 2 Sr and 1 Sc, and corners with 2 Sr, 8 La and 1 Sc. Through its 6 O, Sc shares faces with 3 Sr and 3 La, edges with 1 Sr and 1 La, and corners with 1 Sr, 1 La and 4 Sc (Sc–O–Sc 166°).", "The formation energy is relative to fcc Sr (ferromagnetic in r²SCAN, unlike the real metal; the moments lower that metal by about 8 meV per Sr atom), double hcp La, hcp Sc (ferromagnetic in r²SCAN, unlike the real metal; the moments lower that metal by about 40 meV per Sc atom) and O₂ molecules.", "Another structure of this formula, one from the Materials Project in space group I4mm, lies 9 meV per atom above the crystal.", "No moments survive from a start with parallel spins.", "The band gap is direct, at the zone-boundary point k = (0, 1, 0). Here k is in the reciprocal axes of the conventional cell."]}, "run_times": {"relaxation_and_ground_state": ["The learned potential PET-MAD, first guess at the structure, which DFT may not use (14 atoms): 12 s on 4 vCPUs (Intel Xeon).", "r²SCAN single point, 2 runs (14 atoms): 23 s (48 k-points, spin-polarised) and 27 s (200 k-points) on 4 vCPUs (AMD EPYC).", "r²SCAN relaxation (14 atoms, 48 k-points, 7 steps): 26 s on 4 vCPUs (AMD EPYC).", "r²SCAN single point with band energies (14 atoms, 48 k-points, bands at 76 k-points): 9 s on 16 vCPUs (AMD EPYC).", "r²SCAN single point with band energies (14 atoms, 48 k-points, bands at 4 k-points): 12 s on 4 vCPUs (AMD EPYC).", "Together these used 9.1 vCPU-minutes."]}}